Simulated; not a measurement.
{"formula": "C2H6N4S", "space_group": "P-1", "property": "relaxed structure and formation energy", "method": {"name": "r²SCAN+rVV10", "program": "dft", "known_error": "On molecular and organic crystals with hydrogen in our tests, none with a Hubbard U, it put 14 formation energies 0.1 eV per atom below their measured enthalpies, and made volumes 5% too small, on average. Its competing phases and elements may have used any of our builds. Put on one zero, their energies agreed within 0.13 meV per atom in nine of ten, but about one magnetic run in fifty ended in another state."}, "notes": ["The hull is built from a list of measured and predicted phases of these elements, in the same method. Most of those were relaxed by a learned potential and then loosely by DFT, which in a few left the potential's cell as it was.", "The formation energy leaves out zero-point energy, which matters with so much hydrogen, and in our tests those of compounds rich in N–H bonds lay 0.06 to 0.19 eV per atom below their measured enthalpies.", "The cohesive energy is relative to free atoms, and not to free molecules.", "An organic compound can lie far above the hull and still keep, since its bonds change only over high barriers.", "The groups are judged by their atoms' distances, and leave out bonds to metals.", "A label such as C1 counts that element's sites, in the structure's order.", "The formation energy is relative to graphite, H₂ molecules, N₂ molecules and orthorhombic S₈.", "In a crystal of molecules, the gap in r²SCAN+rVV10 was typically 35 to 45% narrower than by G₀W₀ in our tests."], "values": {"formation_energy_eV_per_atom": -0.218, "energy_above_hull_meV_per_atom": 41, "cohesive_energy_eV_per_atom": 4.19, "band_gap_eV": 4.76, "gap_is_direct": false, "least_direct_gap_eV": 4.79, "density_g_per_cm3": 1.46, "volume_Å3_per_atom": 10.36, "magnetic_order": "none", "covalent_groups_of_non_metals_per_formula_unit": {"CNS": 1, "CH6N3": 1}, "dimensions_of_bonding": 0, "is_polar": false, "nearest_neighbours_Å": {"H–N": 1.01, "C–N": 1.18, "C–S": 1.64}, "neighbours": {"C1 and C2": "1 N at 1.18 Å and 1 S at 1.64 Å (N–C–S 178 to 179°)", "C3 and C4": "3 N at 1.33 Å", "H1, H2, H3 and H7": "1 N at 1.01 to 1.02 Å, facing 1 N at 2.04 to 2.17 Å (N–H···N 144 to 150°)", "H4 and H5": "1 N at 1.01 Å, facing 1 S at 2.46 to 2.48 Å (N–H···S 156 to 158°)", "H6, H8, H9, H10, H11 and H12": "1 N at 1.01 Å, facing 1 S at 2.51 to 2.69 Å (N–H···S 146 to 155°)", "N1 and N2": "1 C at 1.18 Å", "N3, N4, N5, N6, N7 and N8": "2 H at 1.01 to 1.02 Å (119 to 121° apart) and 1 C at 1.33 Å", "S1 and S2": "1 C at 1.64 Å"}, "lowest_mixture_of_other_formulas": [{"formula": "C3H6N6", "space_group": "P2_1/c", "share_of_atoms": 0.641, "formation_energy_eV_per_atom": -0.23}, {"formula": "(NH4)2S5", "space_group": "P2_1/c", "share_of_atoms": 0.192, "formation_energy_eV_per_atom": -0.3, "structure_is_from": "the Materials Project"}, {"formula": "(NH4)2S", "space_group": "Fm-3m", "share_of_atoms": 0.141, "formation_energy_eV_per_atom": -0.377, "structure_is_from": "OQMD"}, {"formula": "C", "share_of_atoms": 0.026}], "energy_above_that_mixture_meV_per_atom": 41}, "measured": ["Measured at 100 K: a = 6.915 Å, b = 7.001 Å, c = 12.371 Å, α = 90.88°, β = 104.31° and γ = 101.78° (Larsen et al., Acta Crystallographica B, 2019; COD 2108434). The relaxed volume is 4.9% smaller. In the measured cell, the relaxed fractional coordinates put every atom within 0.25 Å of its measured place.", "Measured: volume 10.90 Å³/atom (100 K, diffraction)."], "structure": {"cell": {"a": 6.637, "b": 6.971, "c": 12.408, "alpha": 91.53, "beta": 104.4, "gamma": 103.35}, "sites": [["C", "2i", 0.0273, 0.4893, 0.3184], ["C", "2i", 0.0452, 0.011, 0.1838], ["C", "2i", 0.2481, 0.0715, 0.5567], ["C", "2i", 0.2899, 0.6003, 0.0334], ["H", "2i", 0.2114, 0.8974, 0.6825], ["H", "2i", 0.2033, 0.4135, 0.8925], ["H", "2i", 0.2022, 0.2213, 0.6873], ["H", "2i", 0.2435, 0.7798, 0.5637], ["H", "2i", 0.2416, 0.3008, 0.0179], ["H", "2i", 0.2367, 0.3591, 0.5738], ["H", "2i", 0.2431, 0.7454, 0.894], ["H", "2i", 0.2863, 0.9559, 0.4131], ["H", "2i", 0.2793, 0.2041, 0.4151], ["H", "2i", 0.3083, 0.8926, 0.0198], ["H", "2i", 0.3318, 0.4935, 0.1867], ["H", "2i", 0.3725, 0.7497, 0.1868], ["N", "2i", 0.1324, 0.0571, 0.8127], ["N", "2i", 0.1411, 0.5646, 0.7465], ["N", "2i", 0.2371, 0.9038, 0.6055], ["N", "2i", 0.226, 0.2301, 0.6097], ["N", "2i", 0.2328, 0.4233, 0.9768], ["N", "2i", 0.2985, 0.7623, 0.9784], ["N", "2i", 0.2841, 0.0806, 0.4557], ["N", "2i", 0.342, 0.616, 0.1445], ["S", "2i", 0.2633, 0.5655, 0.4078], ["S", "2i", 0.2946, 0.107, 0.1825]], "relaxed_in": "r²SCAN+rVV10", "before_relaxation": {"source": "a measured one from the Crystallography Open Database", "space_group": "P-1", "cell": {"a": 6.915, "b": 7.001, "c": 12.371, "alpha": 90.88, "beta": 104.31, "gamma": 101.78}, "sites": [["C", "2i", 0.0448, 0.4978, 0.3214], ["C", "2i", 0.0634, 0.0122, 0.1842], ["C", "2i", 0.246, 0.0637, 0.5591], ["C", "2i", 0.2867, 0.5866, 0.033], ["H", "2i", 0.2011, 0.8852, 0.6712], ["H", "2i", 0.2052, 0.403, 0.9044], ["H", "2i", 0.2074, 0.2138, 0.6804], ["H", "2i", 0.2348, 0.7881, 0.5683], ["H", "2i", 0.245, 0.3067, 0.0151], ["H", "2i", 0.2453, 0.3352, 0.5835], ["H", "2i", 0.2446, 0.7369, 0.9036], ["H", "2i", 0.2937, 0.9702, 0.4223], ["H", "2i", 0.2973, 0.1885, 0.4278], ["H", "2i", 0.3106, 0.8618, 0.0137], ["H", "2i", 0.3499, 0.4954, 0.1814], ["H", "2i", 0.374, 0.7167, 0.181], ["N", "2i", 0.1059, 0.0437, 0.8133], ["N", "2i", 0.1136, 0.5482, 0.7427], ["N", "2i", 0.225, 0.8933, 0.6046], ["N", "2i", 0.2312, 0.2219, 0.6138], ["N", "2i", 0.2405, 0.4126, 0.978], ["N", "2i", 0.2799, 0.7463, 0.9772], ["N", "2i", 0.2833, 0.0755, 0.4583], ["N", "2i", 0.3433, 0.6012, 0.1444], ["S", "2i", 0.2722, 0.5626, 0.4116], ["S", "2i", 0.3063, 0.0922, 0.1845]]}}, "notes_on_the_results": {"notes": ["DFT reaches this structure both by itself and after a learned potential has taken the relaxation's first steps. No distortion of lower symmetry was looked for, except any that an order of spins or orbitals brings, so the crystal may be unstable against one.", "The strongest bonds, judged by their lengths, form separate CH₆N₃ and SCN groups, and the shortest contact between those is H–N at 2.04 Å. Between atoms other than H it is N–N at 2.96 Å.", "Another structure of this formula, a measured one (COD 2016488) in space group C2/c, made of separate C₂H₆N₄S molecules, lies 6 meV per atom below the crystal. That structure has a formation energy of −0.224 eV per atom and 9.3 Å³ per atom, and is listed with 52 atoms in its primitive cell. On its own mesh of k-points, that structure's gap is 3.4 eV in r²SCAN+rVV10.", "The relaxed crystal is itself among the listed phases, and the Materials Project or the COD lists a sample in its space group.", "No moments survive from a start with parallel spins.", "The band gap is indirect, from the zone-boundary point k = (0.5, 0, 0) to a point near k = (−0.22, 0.15, 0.08). The least direct gap lies at Γ. Here k is in the reciprocal axes of the conventional cell."]}, "run_times": {"relaxation_and_ground_state": ["The learned potential PET-MAD, first guess at the structure, which DFT may not use (52 atoms): 56 s on 4 vCPUs (AMD EPYC).", "r²SCAN+rVV10 single point, 2 runs (52 atoms, 24 k-points, spin-polarised): 14 to 16 s each on 16 vCPUs (AMD EPYC).", "r²SCAN+rVV10 relaxation, 4 runs (52 atoms): from 12 s (24 k-points, 2 steps) to 30 s (24 k-points, 11 steps) on 16 vCPUs (AMD EPYC), summing to 81 s.", "r²SCAN+rVV10 single point with band energies, 2 runs (52 atoms, 24 k-points): 11 s (bands at 32 k-points) and 17 s (bands at 105 k-points) on 16 vCPUs (AMD EPYC).", "Together these used 41 vCPU-minutes."]}}